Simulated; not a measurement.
{"material": "amorphous Ho₀.₉Ti₀.₁O₁.₅₅ on Ge", "family": "amorphous insulators on silicon, germanium and other cubic channels", "design": {"channel": "Ge", "host": "Ho", "guest": "Ti", "share": 0.1, "nitrogen": 0}, "what": "one periodic stack of amorphous Ho₀.₉Ti₀.₁O₁.₅₅ and Ge(001), with two interfaces", "formula": "Ho42Ti5Ge88O89", "method": "A stack is periodic, with two abrupt interfaces on Ge(001), and has no native oxide, interlayer, hydrogen or fixed charge. The insulator has just enough extra anions to take the electrons of the faces' cut bonds. The insulator was melted and quenched between the faces by the learned potential PET-MAD, with every mass set to 25 u, under restraints that keep the channel whole, its back bonds free of anions, the anions apart and the film unpolarised. Then r²SCAN relaxed it for up to about eight steps at one k-point, with the channel's inner planes held, and lined up the two sides by the potentials at their atoms. The insulator's edges are medians over 6 cells of the glass alone, which PET-MAD quenched and r²SCAN relaxed. They are from PBE0 with 1/ε∞ of exact exchange, in one snapshot of PET-MAD's zero-point and 300 K vibrations. The channel's edges are HSE06's at r²SCAN's lattice, with the valence edge raised as spin–orbit coupling raises r²SCAN's. The code is our DFT code, but for the channel's lattice and spin–orbit shift and the glass's ε∞, which are VASP's.", "check_against_measurements": {"summary": "This method failed its check, against internal photoemission from one group on 12 channels and photoemission from seven groups on silicon. Between channels, a change in the insulator's conduction edge over the channel's valence edge was 0.68 eV off (root mean square), where 0.5 was allowed and predicting no change gives 0.70. A change of insulator was 0.69 eV off for electrons, against 0.64, and 0.87 for holes, against 0.92. Without silica, both were about twice as far off as predicting no change. Against internal photoemission, the conduction edges of insulators other than silica lay 0.5 eV too low on silicon, on average, and 0.5 eV too high on germanium. Barriers for holes were 0.7 eV too high on average, and Al₂O₃'s and HfO₂'s on silicon 0.9 to 2.3 eV too high. Nine of the alloy channels weren't compared, SiGe among them. The channel's gap, which the barrier for electrons subtracts, is unchecked, as are the density, the permittivity and the bonds.", "properties": {}}, "known_limit": "Where our DFT code holds a lanthanide's 4f shell in the core, it uses pslibrary's PAW files with an added f projector. That projector was set by agreement with VASP, so a repeat in VASP isn't wholly independent.", "caveats": ["The potential feels no long-range field, and it sets where the ions near the interface end up, and so the interface's dipole. Melting eight pairs again in r²SCAN moved their mean barriers by up to 0.7 eV, and the standard errors leave that out.", "A stack has a gap if r²SCAN gives it over 0.3 eV at its one k-point. The others are averaged in, and the mean is unsound if they are the majority.", "The learned potential treated Ho as Y. DFT has Ho with its 4f shell in the core, so the edges leave out any 4f levels.", "By our own rule, a cell is partly crystallised if its cations' strongest Bragg peak is over half a perfect crystal's. Glassy ones have 0.15 to 0.4 of it, and some lie between.", "The hybrid's gaps of these glasses can miss those of real films by about 2 eV either way. Silica's is 9.9 eV against a measured 8.9 (Afanas'ev and Stesmans, 2000)."], "this_stack": {"electron_barrier_ev": 2.455, "hole_barrier_ev": 2.684, "r2scan_gap_at_one_k_point_ev": 0.932}, "mean_of_all_stacks": {"electron_barrier_ev": 2.555, "hole_barrier_ev": 2.584, "percent_with_a_gap": 90.0}, "partly_crystallised": false, "strongest_bragg_peak_of_the_cations": 0.349, "mean_atom_of_the_channel_faces": {"bonds_to_insulator_anions": 2.062, "bonds_to_insulator_cations": 0.0, "bonds_along_the_face": 0.0, "share_with_under_four_bonds": 0.0}, "largest_force_left_ev_angstrom": 0.104, "quench_ps": 14.1, "structure_from_learned_potential": {"lattice_angstrom": [[11.361, 0.0, 0.0], [0.0, 11.361, 0.0], [0.0, 0.0, 31.881]], "sites_fractional": [["Ge", 0.9781, 0.9788, 0.4463], ["Ge", 0.2773, 0.2688, 0.4517], ["Ge", 0.032, 0.5101, 0.4487], ["Ge", 0.2346, 0.732, 0.4527], ["Ge", 0.5254, 0.0175, 0.4406], ["Ge", 0.7303, 0.2359, 0.4381], ["Ge", 0.4921, 0.4799, 0.4504], ["Ge", 0.7674, 0.7626, 0.4407], ["Ge", 0.1393, 0.375, 0.4032], ["Ge", 0.3749, 0.1295, 0.4023], ["Ge", 0.125, 0.8679, 0.4046], ["Ge", 0.3763, 0.6238, 0.4067], ["Ge", 0.6153, 0.3744, 0.3983], ["Ge", 0.8822, 0.1265, 0.4007], ["Ge", 0.6295, 0.8732, 0.3964], ["Ge", 0.8846, 0.6145, 0.4032], ["Ge", 0.0071, 0.2544, 0.3582], ["Ge", 0.2474, 0.9985, 0.3594], ["Ge", 0.0006, 0.7481, 0.3576], ["Ge", 0.2563, 0.5034, 0.3578], ["Ge", 0.4953, 0.2482, 0.3549], ["Ge", 0.7549, 0.0041, 0.3553], ["Ge", 0.496, 0.746, 0.3578], ["Ge", 0.7498, 0.5, 0.3578], ["Ge", 0.125, 0.125, 0.3118], ["Ge", 0.375, 0.375, 0.3118], ["Ge", 0.125, 0.625, 0.3118], ["Ge", 0.375, 0.875, 0.3118], ["Ge", 0.625, 0.125, 0.3118], ["Ge", 0.875, 0.375, 0.3118], ["Ge", 0.625, 0.625, 0.3118], ["Ge", 0.875, 0.875, 0.3118], ["Ge", 0.0, 0.0, 0.2673], ["Ge", 0.25, 0.25, 0.2673], ["Ge", 0.0, 0.5, 0.2673], ["Ge", 0.25, 0.75, 0.2673], ["Ge", 0.5, 0.0, 0.2673], ["Ge", 0.75, 0.25, 0.2673], ["Ge", 0.5, 0.5, 0.2673], ["Ge", 0.75, 0.75, 0.2673], ["Ge", 0.125, 0.375, 0.2227], ["Ge", 0.375, 0.125, 0.2227], ["Ge", 0.125, 0.875, 0.2227], ["Ge", 0.375, 0.625, 0.2227], ["Ge", 0.625, 0.375, 0.2227], ["Ge", 0.875, 0.125, 0.2227], ["Ge", 0.625, 0.875, 0.2227], ["Ge", 0.875, 0.625, 0.2227], ["Ge", 0.0, 0.25, 0.1782], ["Ge", 0.25, 0.0, 0.1782], ["Ge", 0.0, 0.75, 0.1782], ["Ge", 0.25, 0.5, 0.1782], ["Ge", 0.5, 0.25, 0.1782], ["Ge", 0.75, 0.0, 0.1782], ["Ge", 0.5, 0.75, 0.1782], ["Ge", 0.75, 0.5, 0.1782], ["Ge", 0.125, 0.125, 0.1336], ["Ge", 0.375, 0.375, 0.1336], ["Ge", 0.125, 0.625, 0.1336], ["Ge", 0.375, 0.875, 0.1336], ["Ge", 0.625, 0.125, 0.1336], ["Ge", 0.875, 0.375, 0.1336], ["Ge", 0.625, 0.625, 0.1336], ["Ge", 0.875, 0.875, 0.1336], ["Ge", 0.0088, 0.9917, 0.0888], ["Ge", 0.2545, 0.2461, 0.0882], ["Ge", 0.003, 0.4994, 0.0863], ["Ge", 0.2485, 0.7542, 0.0861], ["Ge", 0.503, 0.9992, 0.0855], ["Ge", 0.7546, 0.2459, 0.0877], ["Ge", 0.4971, 0.5025, 0.0914], ["Ge", 0.7552, 0.7518, 0.0879], ["Ge", 0.1364, 0.3742, 0.0428], ["Ge", 0.3723, 0.1203, 0.0401], ["Ge", 0.1139, 0.8635, 0.0376], ["Ge", 0.3894, 0.6336, 0.0448], ["Ge", 0.6225, 0.3796, 0.0493], ["Ge", 0.8851, 0.1146, 0.0446], ["Ge", 0.6425, 0.8821, 0.0409], ["Ge", 0.8828, 0.6333, 0.0415], ["Ge", 0.0251, 0.2242, 0.0018], ["Ge", 0.2299, 0.0091, 0.9926], ["Ge", 0.9736, 0.7477, 0.9795], ["Ge", 0.2833, 0.4915, 0.0012], ["Ge", 0.4919, 0.2698, 0.0025], ["Ge", 0.7892, 0.9828, 0.9921], ["Ge", 0.5325, 0.7424, 0.9985], ["Ge", 0.7224, 0.5265, 0.0064], ["O", 0.9089, 0.3002, 0.8042], ["O", 0.7766, 0.4638, 0.5595], ["O", 0.5728, 0.1101, 0.772], ["O", 0.7494, 0.0686, 0.9474], ["Ho", 0.7611, 0.1711, 0.6791], ["Ho", 0.5562, 0.0662, 0.9096], ["Ho", 0.0153, 0.1243, 0.8029], ["Ho", 0.689, 0.9268, 0.515], ["O", 0.319, 0.734, 0.7821], ["O", 0.869, 0.6221, 0.8534], ["O", 0.0582, 0.5537, 0.6154], ["Ho", 0.1672, 0.1226, 0.8985], ["Ti", 0.7423, 0.3165, 0.5348], ["O", 0.4478, 0.813, 0.6289], ["O", 0.8797, 0.4107, 0.8906], ["O", 0.6926, 0.7384, 0.488], ["Ho", 0.8048, 0.8058, 0.609], ["Ho", 0.7565, 0.5664, 0.9062], ["O", 0.3912, 0.998, 0.5765], ["O", 0.6286, 0.616, 0.8508], ["O", 0.9586, 0.2892, 0.9579], ["O", 0.1685, 0.9533, 0.6768], ["O", 0.4062, 0.9417, 0.8323], ["O", 0.088, 0.0657, 0.5782], ["O", 0.1052, 0.5422, 0.8725], ["Ho", 0.5365, 0.9716, 0.6278], ["O", 0.7556, 0.4415, 0.9626], ["O", 0.3621, 0.2146, 0.7472], ["O", 0.6962, 0.1694, 0.8749], ["O", 0.921, 0.8585, 0.8528], ["Ho", 0.5343, 0.7984, 0.8427], ["O", 0.2392, 0.2014, 0.4991], ["O", 0.5221, 0.713, 0.7066], ["O", 0.0787, 0.4726, 0.707], ["O", 0.6677, 0.792, 0.7876], ["O", 0.0933, 0.9796, 0.762], ["O", 0.1948, 0.8324, 0.5881], ["O", 0.0319, 0.0168, 0.4957], ["O", 0.6734, 0.4991, 0.6987], ["Ti", 0.4818, 0.0843, 0.7199], ["O", 0.4942, 0.9727, 0.4925], ["O", 0.1748, 0.5039, 0.7812], ["Ho", 0.2951, 0.7741, 0.9258], ["O", 0.6411, 0.9192, 0.8796], ["O", 0.8353, 0.7984, 0.7321], ["O", 0.2142, 0.2669, 0.6686], ["O", 0.6065, 0.4111, 0.893], ["Ho", 0.2393, 0.3769, 0.7318], ["O", 0.8781, 0.8729, 0.9655], ["O", 0.9131, 0.7198, 0.558], ["O", 0.4606, 0.8177, 0.9589], ["O", 0.3861, 0.3735, 0.4727], ["O", 0.7719, 0.3333, 0.4785], ["Ho", 0.2335, 0.0148, 0.6177], ["O", 0.1247, 0.1226, 0.9753], ["O", 0.3924, 0.4537, 0.8497], ["O", 0.5639, 0.2191, 0.6869], ["Ho", 0.9271, 0.3615, 0.736], ["O", 0.8442, 0.1885, 0.5391], ["O", 0.2019, 0.3086, 0.9099], ["O", 0.3706, 0.2672, 0.58], ["O", 0.9152, 0.5495, 0.7653], ["O", 0.0897, 0.2395, 0.7482], ["Ho", 0.2087, 0.0979, 0.7202], ["O", 0.5494, 0.2284, 0.9531], ["Ti", 0.5535, 0.4775, 0.8459], ["O", 0.5321, 0.4307, 0.6182], ["Ho", 0.649, 0.6368, 0.5469], ["Ho", 0.266, 0.61, 0.8347], ["Ho", 0.9651, 0.4701, 0.8321], ["O", 0.392, 0.082, 0.6632], ["Ho", 0.5691, 0.3663, 0.7319], ["O", 0.3901, 0.3821, 0.9807], ["O", 0.6363, 0.6356, 0.9757], ["O", 0.8604, 0.0428, 0.7139], ["Ho", 0.6864, 0.6716, 0.7298], ["Ti", 0.7633, 0.0972, 0.5844], ["O", 0.0028, 0.4367, 0.4951], ["Ho", 0.1308, 0.7104, 0.6421], ["Ho", 0.4457, 0.1377, 0.5359], ["O", 0.9692, 0.8294, 0.6401], ["O", 0.2889, 0.782, 0.4996], ["O", 0.4, 0.6928, 0.8766], ["Ti", 0.0726, 0.6064, 0.7516], ["O", 0.8205, 0.0532, 0.8063], ["O", 0.8524, 0.887, 0.4622], ["O", 0.9909, 0.1113, 0.8743], ["Ho", 0.0687, 0.4396, 0.9291], ["Ho", 0.7269, 0.2275, 0.8076], ["O", 0.0308, 0.3443, 0.5762], ["O", 0.0609, 0.7055, 0.799], ["Ho", 0.052, 0.2018, 0.5334], ["Ho", 0.971, 0.5279, 0.5557], ["Ho", 0.4539, 0.4253, 0.5543], ["O", 0.6443, 0.1156, 0.4602], ["O", 0.2296, 0.5482, 0.9535], ["Ho", 0.3945, 0.3438, 0.9088], ["O", 0.5513, 0.5218, 0.4987], ["Ho", 0.4066, 0.2845, 0.6489], ["Ho", 0.3952, 0.119, 0.8131], ["O", 0.7357, 0.2435, 0.6092], ["O", 0.1063, 0.7253, 0.714], ["Ho", 0.772, 0.2793, 0.9273], ["O", 0.3622, 0.981, 0.7426], ["O", 0.9233, 0.6359, 0.9408], ["O", 0.6201, 0.0662, 0.5625], ["O", 0.5913, 0.9819, 0.7005], ["Ho", 0.0273, 0.8925, 0.5526], ["O", 0.2048, 0.0912, 0.8291], ["O", 0.3019, 0.658, 0.6662], ["O", 0.6248, 0.8211, 0.5651], ["Ho", 0.0646, 0.3754, 0.6421], ["Ho", 0.3459, 0.7836, 0.7169], ["Ho", 0.8245, 0.004, 0.8772], ["O", 0.4578, 0.6194, 0.5705], ["Ho", 0.7219, 0.9649, 0.7547], ["Ho", 0.4797, 0.6194, 0.646], ["O", 0.703, 0.6351, 0.6189], ["Ho", 0.9904, 0.898, 0.7056], ["O", 0.5852, 0.2916, 0.5342], ["O", 0.4068, 0.4246, 0.6992], ["O", 0.1189, 0.6312, 0.4683], ["Ho", 0.8658, 0.7474, 0.803], ["Ho", 0.2227, 0.8882, 0.8086], ["O", 0.4185, 0.1755, 0.8786], ["O", 0.7498, 0.2739, 0.7387], ["Ho", 0.3793, 0.8017, 0.5615], ["O", 0.1013, 0.7762, 0.9481], ["O", 0.7408, 0.0067, 0.6325], ["O", 0.8863, 0.3334, 0.6676], ["O", 0.1932, 0.7912, 0.8661], ["O", 0.6042, 0.3906, 0.8003], ["O", 0.84, 0.9569, 0.5597], ["Ho", 0.7243, 0.4421, 0.6337], ["O", 0.2741, 0.981, 0.9394], ["Ho", 0.022, 0.7257, 0.8848]]}, "structure_after_r2scan": {"lattice_angstrom": [[11.361, 0.0, 0.0], [0.0, 11.361, 0.0], [0.0, 0.0, 31.881]], "sites_fractional": [["Ge", 0.9694, 0.975, 0.4481], ["Ge", 0.2673, 0.2693, 0.4525], ["Ge", 0.0264, 0.5173, 0.4484], ["Ge", 0.233, 0.7332, 0.4523], ["Ge", 0.5217, 0.0221, 0.4401], ["Ge", 0.7283, 0.2353, 0.441], ["Ge", 0.4829, 0.4781, 0.4521], ["Ge", 0.7579, 0.7624, 0.4437], ["Ge", 0.1324, 0.3781, 0.4038], ["Ge", 0.3712, 0.1333, 0.4027], ["Ge", 0.1216, 0.8701, 0.4058], ["Ge", 0.3736, 0.6234, 0.407], ["Ge", 0.614, 0.3741, 0.401], ["Ge", 0.8795, 0.1271, 0.4028], ["Ge", 0.6254, 0.8737, 0.3978], ["Ge", 0.8776, 0.6185, 0.4043], ["Ge", 0.0045, 0.2525, 0.358], ["Ge", 0.2459, 0.9989, 0.3591], ["Ge", 0.9991, 0.7485, 0.3578], ["Ge", 0.2547, 0.5019, 0.3576], ["Ge", 0.4956, 0.2497, 0.3553], ["Ge", 0.7536, 0.0031, 0.3561], ["Ge", 0.4953, 0.7455, 0.3574], ["Ge", 0.7475, 0.4992, 0.3581], ["Ge", 0.125, 0.125, 0.3118], ["Ge", 0.375, 0.375, 0.3118], ["Ge", 0.125, 0.625, 0.3118], ["Ge", 0.375, 0.875, 0.3118], ["Ge", 0.625, 0.125, 0.3118], ["Ge", 0.875, 0.375, 0.3118], ["Ge", 0.625, 0.625, 0.3118], ["Ge", 0.875, 0.875, 0.3118], ["Ge", 0.0, 0.0, 0.2673], ["Ge", 0.25, 0.25, 0.2673], ["Ge", 0.0, 0.5, 0.2673], ["Ge", 0.25, 0.75, 0.2673], ["Ge", 0.5, 0.0, 0.2673], ["Ge", 0.75, 0.25, 0.2673], ["Ge", 0.5, 0.5, 0.2673], ["Ge", 0.75, 0.75, 0.2673], ["Ge", 0.125, 0.375, 0.2227], ["Ge", 0.375, 0.125, 0.2227], ["Ge", 0.125, 0.875, 0.2227], ["Ge", 0.375, 0.625, 0.2227], ["Ge", 0.625, 0.375, 0.2227], ["Ge", 0.875, 0.125, 0.2227], ["Ge", 0.625, 0.875, 0.2227], ["Ge", 0.875, 0.625, 0.2227], ["Ge", 0.0, 0.25, 0.1782], ["Ge", 0.25, 0.0, 0.1782], ["Ge", 0.0, 0.75, 0.1782], ["Ge", 0.25, 0.5, 0.1782], ["Ge", 0.5, 0.25, 0.1782], ["Ge", 0.75, 0.0, 0.1782], ["Ge", 0.5, 0.75, 0.1782], ["Ge", 0.75, 0.5, 0.1782], ["Ge", 0.125, 0.125, 0.1336], ["Ge", 0.375, 0.375, 0.1336], ["Ge", 0.125, 0.625, 0.1336], ["Ge", 0.375, 0.875, 0.1336], ["Ge", 0.625, 0.125, 0.1336], ["Ge", 0.875, 0.375, 0.1336], ["Ge", 0.625, 0.625, 0.1336], ["Ge", 0.875, 0.875, 0.1336], ["Ge", 0.0078, 0.9916, 0.0875], ["Ge", 0.2543, 0.2449, 0.0895], ["Ge", 0.9996, 0.5019, 0.0867], ["Ge", 0.248, 0.7542, 0.0864], ["Ge", 0.5026, 0.9978, 0.0853], ["Ge", 0.7522, 0.2463, 0.0878], ["Ge", 0.5001, 0.4979, 0.0912], ["Ge", 0.7544, 0.7507, 0.0861], ["Ge", 0.1363, 0.3764, 0.0459], ["Ge", 0.3678, 0.1181, 0.0404], ["Ge", 0.1104, 0.8569, 0.0359], ["Ge", 0.3868, 0.6288, 0.0465], ["Ge", 0.6184, 0.3719, 0.0462], ["Ge", 0.8808, 0.1173, 0.0438], ["Ge", 0.6348, 0.8767, 0.0379], ["Ge", 0.8778, 0.6272, 0.0378], ["Ge", 0.0305, 0.2282, 0.0052], ["Ge", 0.2251, 0.0069, 0.9928], ["Ge", 0.9625, 0.751, 0.9754], ["Ge", 0.2749, 0.4947, 0.0027], ["Ge", 0.4726, 0.2727, 0.0019], ["Ge", 0.7805, 0.9887, 0.9911], ["Ge", 0.5249, 0.726, 0.9976], ["Ge", 0.7224, 0.5091, 0.0017], ["O", 0.8945, 0.3048, 0.8026], ["O", 0.7542, 0.466, 0.5625], ["O", 0.5568, 0.1174, 0.7703], ["O", 0.7427, 0.0743, 0.9459], ["Ho", 0.7416, 0.1763, 0.6777], ["Ho", 0.5594, 0.0943, 0.9043], ["Ho", 0.0028, 0.1328, 0.8007], ["Ho", 0.6673, 0.9247, 0.5156], ["O", 0.2836, 0.7454, 0.7738], ["O", 0.8584, 0.6076, 0.8511], ["O", 0.037, 0.5471, 0.6148], ["Ho", 0.148, 0.126, 0.8997], ["Ti", 0.7264, 0.3124, 0.5392], ["O", 0.4027, 0.8249, 0.6333], ["O", 0.9012, 0.4097, 0.8889], ["O", 0.6834, 0.7378, 0.492], ["Ho", 0.788, 0.8088, 0.6097], ["Ho", 0.7493, 0.5555, 0.9037], ["O", 0.3744, 0.9937, 0.5751], ["O", 0.6219, 0.6306, 0.8491], ["O", 0.9804, 0.2981, 0.9594], ["O", 0.1642, 0.9417, 0.6791], ["O", 0.3914, 0.9516, 0.8283], ["O", 0.0743, 0.0607, 0.5809], ["O", 0.1041, 0.5528, 0.8701], ["Ho", 0.5157, 0.9686, 0.6262], ["O", 0.7569, 0.4227, 0.9573], ["O", 0.3442, 0.2262, 0.7448], ["O", 0.7027, 0.1828, 0.8733], ["O", 0.8863, 0.8485, 0.8473], ["Ho", 0.5226, 0.8119, 0.8398], ["O", 0.2235, 0.2012, 0.4995], ["O", 0.4887, 0.7129, 0.7033], ["O", 0.0574, 0.4707, 0.7048], ["O", 0.6421, 0.7932, 0.7818], ["O", 0.0785, 0.9913, 0.7603], ["O", 0.1731, 0.8247, 0.5878], ["O", 0.0199, 0.0119, 0.4985], ["O", 0.6462, 0.505, 0.6986], ["Ti", 0.4677, 0.0868, 0.7188], ["O", 0.4832, 0.9791, 0.4917], ["O", 0.154, 0.5033, 0.7795], ["Ho", 0.2782, 0.7842, 0.9206], ["O", 0.6259, 0.9343, 0.876], ["O", 0.8166, 0.8072, 0.7314], ["O", 0.196, 0.27, 0.6682], ["O", 0.5872, 0.4262, 0.89], ["Ho", 0.2202, 0.3838, 0.7286], ["O", 0.8737, 0.8826, 0.9661], ["O", 0.898, 0.7186, 0.5621], ["O", 0.4364, 0.7844, 0.959], ["O", 0.3759, 0.3728, 0.4748], ["O", 0.7621, 0.3296, 0.4834], ["Ho", 0.2215, 0.9968, 0.6176], ["O", 0.1218, 0.1227, 0.9774], ["O", 0.3788, 0.4727, 0.8485], ["O", 0.5464, 0.2213, 0.6861], ["Ho", 0.909, 0.3625, 0.7347], ["O", 0.8304, 0.1804, 0.5408], ["O", 0.2018, 0.307, 0.9068], ["O", 0.3559, 0.2651, 0.5797], ["O", 0.8942, 0.5437, 0.7625], ["O", 0.0743, 0.2434, 0.7472], ["Ho", 0.1946, 0.1056, 0.7171], ["O", 0.5069, 0.2246, 0.9511], ["Ti", 0.5386, 0.4942, 0.8429], ["O", 0.5158, 0.426, 0.6182], ["Ho", 0.6262, 0.6381, 0.5502], ["Ho", 0.2498, 0.6238, 0.8288], ["Ho", 0.9699, 0.4732, 0.8282], ["O", 0.3744, 0.0833, 0.662], ["Ho", 0.5492, 0.3688, 0.7312], ["O", 0.3775, 0.3887, 0.9799], ["O", 0.6295, 0.619, 0.9745], ["O", 0.8418, 0.049, 0.7123], ["Ho", 0.6603, 0.6873, 0.7193], ["Ti", 0.7439, 0.0939, 0.5842], ["O", 0.991, 0.4513, 0.4956], ["Ho", 0.0993, 0.7066, 0.6409], ["Ho", 0.4271, 0.1346, 0.5351], ["O", 0.9514, 0.8413, 0.6396], ["O", 0.2892, 0.7769, 0.5001], ["O", 0.3826, 0.7118, 0.8694], ["Ti", 0.0479, 0.6069, 0.7489], ["O", 0.8077, 0.0626, 0.8045], ["O", 0.843, 0.886, 0.4651], ["O", 0.9653, 0.1258, 0.8803], ["Ho", 0.0787, 0.4422, 0.9252], ["Ho", 0.7119, 0.2365, 0.8056], ["O", 0.0062, 0.34, 0.5755], ["O", 0.0296, 0.6929, 0.7983], ["Ho", 0.0374, 0.1929, 0.5354], ["Ho", 0.9458, 0.5247, 0.556], ["Ho", 0.4389, 0.422, 0.5542], ["O", 0.6427, 0.1128, 0.4617], ["O", 0.2136, 0.5528, 0.9565], ["Ho", 0.3936, 0.3503, 0.9057], ["O", 0.5351, 0.5244, 0.5014], ["Ho", 0.3878, 0.2807, 0.6476], ["Ho", 0.3779, 0.1297, 0.8095], ["O", 0.7178, 0.2451, 0.6074], ["O", 0.0638, 0.7248, 0.7105], ["Ho", 0.8226, 0.2651, 0.9212], ["O", 0.3423, 0.9952, 0.7431], ["O", 0.8976, 0.6512, 0.9364], ["O", 0.5998, 0.0642, 0.563], ["O", 0.5725, 0.9788, 0.7004], ["Ho", 0.0065, 0.8908, 0.5543], ["O", 0.1845, 0.101, 0.8311], ["O", 0.2665, 0.6543, 0.6668], ["O", 0.5954, 0.8221, 0.5675], ["Ho", 0.0417, 0.372, 0.6409], ["Ho", 0.318, 0.8013, 0.7081], ["Ho", 0.8086, 0.003, 0.872], ["O", 0.4387, 0.616, 0.5749], ["Ho", 0.7087, 0.9689, 0.7537], ["Ho", 0.4403, 0.5997, 0.6504], ["O", 0.6885, 0.6415, 0.6231], ["Ho", 0.9727, 0.9025, 0.7058], ["O", 0.5694, 0.289, 0.5353], ["O", 0.3887, 0.4327, 0.6943], ["O", 0.1142, 0.6373, 0.4673], ["Ho", 0.8289, 0.7275, 0.8006], ["Ho", 0.2151, 0.9019, 0.8045], ["O", 0.4306, 0.1962, 0.8693], ["O", 0.7296, 0.2795, 0.7371], ["Ho", 0.3601, 0.7945, 0.5636], ["O", 0.0858, 0.7784, 0.9415], ["O", 0.7196, 0.0071, 0.633], ["O", 0.8637, 0.3357, 0.6666], ["O", 0.1723, 0.8007, 0.8597], ["O", 0.5868, 0.3974, 0.7986], ["O", 0.8177, 0.9511, 0.5602], ["Ho", 0.7027, 0.4466, 0.6344], ["O", 0.2609, 0.9818, 0.9385], ["Ho", 0.004, 0.7268, 0.8787]]}, "definitions": "The barrier for holes is the channel's valence edge less the insulator's, and that for electrons is the insulator's conduction edge less the channel's. By our own rule, the glass's valence edge passes over one filled level for every 20 anions, which in oxides usually puts it 0.2 to 0.7 eV under the highest, and with nitrogen can put it further. Its conduction edge passes over up to as many empty levels that are spread over fewer than ten atoms.", "run_times": ["r²SCAN and HSE06 on the channel's crystal in our DFT code (8 atoms): 44 s on 16 vCPUs (Intel Xeon).", "melt, quench and vibrations of the glass with PET-MAD, 6 runs (102 atoms): 1,034 to 1,215 s each on 4 vCPUs (Intel Xeon).", "r²SCAN relaxation of the glass in our DFT code, 6 runs (102 atoms): 118 to 416 s each on 16 vCPUs (AMD EPYC, Intel Xeon).", "levels of the glass in our DFT code, once with HSE06 and twice with dielectric-dependent PBE0, 6 runs (102 atoms): 356 to 651 s each on 16 vCPUs (AMD EPYC, Intel Xeon).", "melt and quench of the insulator on the channel with PET-MAD, 10 runs (224 atoms): 437 to 1,447 s each on 16 vCPUs (AMD EPYC, Intel Xeon).", "r²SCAN relaxation of the stack in our DFT code, 10 runs (224 atoms): 408 to 988 s each on 16 vCPUs (AMD EPYC, Intel Xeon)."]}